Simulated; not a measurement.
{"formula": "LiTlPbI4", "space_group": "P2_1/m", "property": "relaxed structure and formation energy", "method": {"name": "r²SCAN+rVV10", "program": "dft"}, "notes": ["A learned potential took the relaxation's first steps, and DFT finished it. No distortion of lower symmetry was looked for, except any that an order of spins or orbitals brings, so the crystal may be unstable against one.", "The values with spin–orbit coupling rest on a further run, with no atom moved. All the others leave it out. In our tests on four compounds of Pb, formation energies lay 0.12 eV per atom below measured enthalpies on average without the coupling, and 0.03 below with it.", "The hull is built from a list of measured and predicted phases of these elements, in the same method. Most of those were relaxed by a learned potential and then loosely by DFT, which in a few left the potential's cell as it was.", "Without spin–orbit coupling, which lowers free atoms of Tl, Pb, Bi and Po, the cohesive energy is too high.", "A label such as I1 counts that element's sites, in the structure's order.", "The formation energy is relative to bcc Li, hcp Tl, fcc Pb and solid I₂.", "Our list of phases has no other structure of this formula, so none was compared.", "Without spin–orbit coupling, the gap in r²SCAN+rVV10 of a halide of Tl or Pb is typically about 10% too narrow.", "With spin–orbit coupling a gap in r²SCAN+rVV10 is usually too narrow, so it needn't be nearer the real one than the gap without."], "values": {"formation_energy_eV_per_atom": -0.872, "energy_above_hull_meV_per_atom": 43, "cohesive_energy_eV_per_atom": 2.71, "band_gap_eV": 2.65, "gap_is_direct": false, "least_direct_gap_eV": 2.79, "density_g_per_cm3": 5.88, "volume_Å3_per_atom": 37.37, "magnetic_order": "none", "formation_energy_with_spin_orbit_eV_per_atom": -0.805, "band_gap_with_spin_orbit_eV": 1.93, "least_direct_gap_with_spin_orbit_eV": 2.03, "dimensions_of_bonding": 3, "is_polar": false, "nearest_neighbours_Å": {"Li–I": 2.68, "Pb–I": 3.19, "Tl–I": 3.36}, "neighbours": {"Li": "4 I (2 at 2.68 and 2 at 2.71 Å) [LiI₄ tetrahedron, angles 98 to 114°]", "Tl": "6 I at 3.36 to 3.60 Å [TlI₆ trigonal prism; 2 more I at 4.27 Å]", "Pb": "6 I at 3.19 to 3.39 Å [PbI₆ trigonal prism]", "I1": "1 Li at 2.68 Å, 1 Pb at 3.19 Å and 1 Tl at 3.43 Å", "I2": "1 Li at 2.68 Å, 1 Pb at 3.20 Å and 1 Tl at 3.36 Å", "I3": "1 Li at 2.71 Å, 2 Pb at 3.28 and 3.39 Å and 2 Tl at 3.54 and 3.60 Å"}, "shortest_distances_of_other_pairs_Å": {"Li–Pb": 3.84, "Li–Tl": 3.97}, "lowest_mixture_of_other_formulas": [{"formula": "TlPbI3", "space_group": "Cmcm", "share_of_atoms": 0.714, "formation_energy_eV_per_atom": -0.735, "structure_is_from": "the Materials Project"}, {"formula": "LiI", "space_group": "Fm-3m", "share_of_atoms": 0.286, "formation_energy_eV_per_atom": -1.365, "structure_is_from": "the Materials Project"}], "energy_above_that_mixture_meV_per_atom": 43}, "structure": {"cell": {"a": 7.492, "b": 7.954, "c": 9.236, "beta": 108.09}, "sites": [["Li", "2e", 0.2297, 0.25, 0.311], ["Tl", "2e", 0.7788, 0.25, 0.9453], ["Pb", "2e", 0.7693, 0.25, 0.4373], ["I", "2e", 0.4377, 0.25, 0.1216], ["I", "2e", 0.4506, 0.25, 0.6016], ["I", "4f", 0.018, 0.0076, 0.7335]], "relaxed_in": "r²SCAN+rVV10", "before_relaxation": {"source": "a calculated one from the Alexandria database", "space_group": "P2_1/m", "cell": {"a": 7.702, "b": 8.307, "c": 9.336, "beta": 107.19}, "sites": [["Li", "2e", 0.239, 0.25, 0.3174], ["Tl", "2e", 0.7812, 0.25, 0.9473], ["Pb", "2e", 0.78, 0.25, 0.4446], ["I", "2e", 0.4596, 0.25, 0.137], ["I", "2e", 0.4665, 0.25, 0.6026], ["I", "4f", 0.0053, 0.0024, 0.7299]]}}, "notes_on_the_results": {"notes": ["Through its 4 I, Li shares edges with 1 Tl and 2 Pb, and corners with 4 Tl and 2 Pb. Through its 6 I, Tl shares faces with 2 Pb, edges with 1 Li and 2 Tl, and corners with 4 Li and 4 Pb. Through its 6 I, Pb shares faces with 2 Tl, edges with 2 Li and 2 Pb, and corners with 2 Li and 4 Tl.", "No moments survive from a start with parallel spins.", "The band gap is indirect, from a point near k = (0.12, 0.17, −0.54) to the zone-boundary point k = (0.5, 0, 0). The least direct gap lies at the zone-boundary point k = (0.5, 0, 0). Here k is in the reciprocal axes of the conventional cell."], "on_the_method": {"known_error": "On compounds with a large volume per atom in our tests, it missed measured formation enthalpies by 0.06 eV per atom and volumes by 1.7% on average. Its competing phases and elements may have used any of our builds. Put on one zero, their energies agreed within 0.13 meV per atom in nine of ten, but about one magnetic run in fifty ended in another state."}}, "run_times": {"relaxation_and_ground_state": ["The learned potential PET-MAD, first guess at the structure, which DFT may not use (14 atoms): 10 s on 4 vCPUs (Intel Xeon).", "r²SCAN+rVV10 single point (14 atoms, 3×3×3 k-mesh, spin-polarised): 7 s on 16 vCPUs (AMD EPYC).", "r²SCAN+rVV10 single point (14 atoms, 18 k-points): 6 s on 4 vCPUs (AMD EPYC).", "r²SCAN+rVV10 relaxation, 2 runs (14 atoms): 7 s (80 k-points, 2 steps) and 11 s (3×3×3 k-mesh, 9 steps) on 16 vCPUs (AMD EPYC).", "r²SCAN+rVV10 single point with band energies, 3 runs (14 atoms, 3×3×3 k-mesh): from 5 s (bands at 17 k-points) to 18 s (bands at 77 k-points) on 16 vCPUs, summing to 31 s.", "r²SCAN+rVV10+SOC single point with band energies, 2 runs (14 atoms, 18 k-points): 14 s (with a search for the band edges over many further k-points) and 19 s (bands at 14 k-points) on 16 vCPUs (AMD EPYC).", "Together these used 25 vCPU-minutes."]}}